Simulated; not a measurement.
{"formula": "C26H38Cl2N2O4Ru2", "space_group": "P-1", "property": "spin–orbit splittings at the band edges", "method": {"name": "r²SCAN with spin–orbit coupling", "program": "dft", "known_error": "In our tests on 11 semiconductors with no atom heavier than tellurium, r²SCAN's split-off energies were typically 5% under the measured ones (in Carrier and Wei, arXiv:cond-mat/0403409), while its gaps are usually too narrow, and its spin splittings have had only one test against measurement (Sakano et al., arXiv:1205.3005)."}, "notes": ["The bands, and so the gap, were made self-consistent with spin–orbit coupling, with no atom moved.", "The crystal has an inversion, which with time reversal keeps every level twofold, so no band's spins are split.", "Coordinates of k are in the reciprocal axes of the conventional cell.", "The remaining notes are on the crystal's structure and ground state.", "In a crystal of molecules, the gap in r²SCAN+rVV10 was typically 35 to 45% narrower than by G₀W₀ in our tests."], "caution": "Some of these results are doubtful; see the notes after them.", "structure": {"cell": {"a": 8.332, "b": 9.388, "c": 10.225, "alpha": 71.55, "beta": 71.08, "gamma": 64.92}, "sites": [["N", "2i", 0.0521, 0.4818, 0.0492], ["H", "2i", 0.0374, 0.4615, 0.3547], ["H", "2i", 0.043, 0.0898, 0.315], ["H", "2i", 0.1115, 0.9821, 0.0854], ["H", "2i", 0.1199, 0.1241, 0.4413], ["H", "2i", 0.194, 0.029, 0.8111], ["H", "2i", 0.2133, 0.9322, 0.3988], ["H", "2i", 0.253, 0.5306, 0.5396], ["H", "2i", 0.2393, 0.4981, 0.7229], ["H", "2i", 0.3044, 0.2915, 0.4348], ["H", "2i", 0.3488, 0.4714, 0.2439], ["H", "2i", 0.3561, 0.0424, 0.1547], ["H", "2i", 0.3715, 0.1979, 0.732], ["H", "2i", 0.3778, 0.0949, 0.5366], ["H", "2i", 0.423, 0.0927, 0.2774], ["H", "2i", 0.4515, 0.4329, 0.6065], ["H", "2i", 0.4303, 0.8262, -0.0075], ["H", "2i", 0.4967, 0.7555, 0.1563], ["H", "2i", 0.4709, 0.3835, 0.9407], ["H", "2i", 0.521, 0.21, 0.4741], ["Ru", "2i", 0.0671, 0.6812, 0.0863], ["C", "2i", 0.0523, 0.5771, 0.3063], ["C", "2i", 0.0777, 0.1367, 0.7885], ["C", "2i", 0.0971, 0.8702, 0.1502], ["C", "2i", 0.1052, 0.2829, 0.7077], ["C", "2i", 0.1396, 0.3263, 0.0836], ["C", "2i", 0.1618, 0.0615, 0.3554], ["C", "2i", 0.2306, 0.5814, 0.2429], ["C", "2i", 0.2537, 0.7279, 0.1635], ["C", "2i", 0.2962, 0.2827, 0.6512], ["C", "2i", 0.3076, 0.1092, 0.2385], ["C", "2i", 0.3093, 0.4457, 0.6294], ["C", "2i", 0.3805, 0.2153, 0.5164], ["C", "2i", 0.438, 0.7316, 0.0876], ["O", "2i", 0.1359, 0.2226, 0.0299], ["O", "2i", 0.2408, 0.2796, 0.1784], ["Cl", "2i", 0.2633, 0.7048, 0.8504]], "relaxed_in": "r²SCAN+rVV10", "starting_structure": "a measured one from the Crystallography Open Database"}, "values": {"r²SCAN_gap_without_the_coupling_eV": 2.22, "r²SCAN_gap_with_the_coupling_eV": 2.22, "valence_top_at": "near k = (0.04, 0, 0.42)", "conduction_bottom_at": "near k = (0.38, −0.21, 0.38)", "valence_spin_splitting_meV": 0, "valence_spin_splitting_coefficient_α_eV_Å": 0, "conduction_spin_splitting_meV": 0, "conduction_spin_splitting_coefficient_α_eV_Å": 0}, "ground_state": {"method": "r²SCAN+rVV10", "program": "dft", "energy_above_hull_meV_per_atom": 161, "magnetic_order": "none"}, "notes_on_the_results": {"notes": ["Without the coupling, the conduction edge at the zone-boundary point k = (0.5, 0, 0.5) has three levels within 197 meV. With it, the second pair of levels there lies 118 meV higher than the first, and the third 227 meV higher. The closest fit to one threefold level has a split-off energy of 110 meV, with the reverse of the coupling's sign in p orbitals. That doesn't count as a value, since unrelated levels can fit an energy so far under their spread by chance.", "Without the coupling, the valence edge isn't a threefold level that lies clear of the other bands, so it gets no split-off energy."]}, "run_times": {"this_property": ["r²SCAN single point, 2 runs (74 atoms): 8 s (18 k-points) and 19 s (60 k-points) on 16 vCPUs (AMD EPYC).", "r²SCAN single point with band energies, 2 runs (74 atoms, 18 k-points): 12 s (bands at 32 k-points) and 58 s (bands at 70 k-points) on 16 vCPUs.", "r²SCAN+SOC single point with band energies (74 atoms, 18 k-points, with a search for the band edges over many further k-points): 21 s on 16 vCPUs (AMD EPYC).", "Together these used 31 vCPU-minutes."]}}